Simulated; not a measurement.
{"film": "W", "face": "W(110)", "precursor": "WBr5", "co_reactants": ["Zn(C2H5)2"], "about": "A calculated cycle of thermal atomic layer deposition (ALD), in growth on one face of the film itself, so it says nothing of nucleation on another material. Its values are calculated, and use a measurement only where they say so. The precursor and the process may never have been tried, and volatility wasn't calculated. * marks an adsorbed species, (g) a gas and (s) a solid. Formulas show which atoms are joined, and no multiple bonds.", "caveat": "In rev-vdW-DF2's tests of this slab with Cl, CO and an adatom, a finer k-mesh than the energies' moved an energy of adsorption by up to 0.04 eV (2.1%), a wider cell (where the site was the same) by 0.010 eV (0.5%), and more held layers by 0.02 eV (0.8%), where the percentages are of those energies' mean size.", "series": ["Thermal ALD on W(110) with Zn(C2H5)2, in which the metal's precursor changes", "Thermal ALD on W(110) from WBr5, in which the co-reactant changes", "Thermal ALD from WBr5 and Zn(C2H5)2, in which the film or its face changes"], "conditions": "WBr5 at 10 Pa for 2 s, then Zn(C2H5)2 at 100 Pa for 10 s, each followed by 5 s in vacuum.", "method": {"slab": "The slab was cut from the crystal at rev-vdW-DF2's lattice (a = 3.172 Å), and is 6.7 Å thick, with its lowest 50% of atoms held.", "dft": "Plane-wave PAW DFT in our DFT code. Each adsorbed fragment and each step was calculated alone on a slab about 11 to 14 Å wide. Learned potentials proposed poses and paths, and rev-vdW-DF2 gave the structures and the adsorbates' harmonic vibrations. r²SCAN+rVV10, optB88-vdW and RPBE are single points on those. optB88-vdW is close kin to rev-vdW-DF2, so their agreement shows little. RPBE has no dispersion, and can leave a molecule unbound on those structures, which acts as a false barrier to its landing, so its kinetics means little for bulky precursors.", "network": "The steps were listed by rule: the loss of each ligand, the scissions of small fragments, chosen transfers of H and of ligands, and the ways to volatile products. A step outside that list may be faster. A metal complex or silane that any of our cycles doses is taken only in the pose in which it lands, even where a step makes it on the face. Some have a form that is lower by 0.2 to about 2 eV, so such a step can be far too slow. No step here joins C* to C2*, which can matter. The co-reactant by itself runs on all this cycle's steps, which depend on the precursor's ligands, so its own deposit, and whether growth counts as self-limited, can differ greatly between cycles on one face.", "rates": "Harmonic transition-state theory, on the adsorbates' own modes less a saddle's lowest, with those under 50 cm⁻¹ raised to that, and ideal gases with their full entropy. There's no tunnelling, and equivalent paths count once. Diffusion and a molecule's landing in its adsorbed state are assumed to have no barrier. An atom joins or leaves a solid, with no barrier, as a bare adatom. On a flat face a lone one usually lies well above the solid, so the last ligand may leave more easily at a real step or island. A metal atom can also do so with one of the face's O, as at a kink, and in a further run with one halogen. Either can give etching, which may or may not be real. Where DFT's layers of a compound film's own elements, or of Al or Zn, gather into islands, atoms also pass straight between those and the solids, which can speed etching as well as growth, though a step's values are a lone adatom's. Other atoms first have to leave theirs.", "simulation": "Our own mean-field rate equations, with 15 sites a nm² and nothing fitted to measurements, ran from the clean face for up to 100 cycles. Residues can go on building up for thousands, so even a growth that isn't marked as still changing may later fall, or stop. By-products never return, one with a metal, Si or B but no C or H leaves no faster than its vapour pressure in that functional allows (where it isn't also a reactant, and the calculated solids and 100 Pa of O2 can make it up; RPBE's is often many powers of ten above the others', and can give false etching), and the face keeps its structure. In a cycle, residues stay on top and block the face, and a solid that their chemical potentials favour is only noted. The precursor was also run by itself, on the steps that all its cycles on this face share, and once more with its metal's carbides, nitrides, oxides and phosphides free to grow and one atomic layer of the film within reach. Any carbon of its own can also become graphite, with no barrier, in a third such run, and in no other. In those three its own O, and its N except on a nitride, are crowded as its other fragments are. No other solid has a surface of its own, so the model can miss the growth of an oxide that ends a real window. The cycles ended sooner only where they repeated exactly, or were very slow to integrate. Any others are marked as still changing if their deposit varied by over 5% plus 0.005 atoms a nm² in the last 30, unless they swing. A swing's mean can depend on the time steps. Bare foreign adatoms that are under 1e-20 a site name no solid, unless the face also holds islands of them, or bare carbon chains. A gas whose solids weren't calculated is assumed to have another halide's vapour pressure: WBr3 takes WCl3's and WBr4 takes WCl4's. In rev-vdW-DF2 at 300 °C, 37 pairs of one metal's like chlorides, bromides and iodides, of which at least one was under 100 Pa, differed by a mean 0.8 powers of ten (6% of the free energy of vaporisation), and Mo's and Rh's fluorides by up to 4.", "crowding": "A fragment's binding weakens as in DFT's layers of it, or of one with the same two or more atoms other than H, and steeply beyond the densest, which a small cell can make too sharp for a large ligand. Any other, and NH3, is raised by the layer's spreading pressure times its van der Waals footprint, and if it's volatile by at most its binding. Any attraction in DFT's layers is left out, unless single atoms gather into islands. A gas with a calculated vapour pressure counts as volatile above 1e-4 Pa, a sharp switch that can itself start or stop the growth. Only this cycle's own layers lend their curves, so another cycle on this face may crowd the same fragment differently. A molecule that may lie on top of the layer takes almost no room, so one that evaporates slowly can pile up past a layer. A metal complex's saddle is raised as its reactants are, and any other by the mean of its two sides. There are no hydrogen bonds between unlike species, so NH3 and H2O are hindered too much. In 5678 of our rev-vdW-DF2 calculations of a fragment or a saddle in a layer of another, made after this rule was chosen, the mean rise was 0.52 eV, and 0.80 eV by this rule, whose mean error was 0.50 eV (77% of the rises' mean size). 40% of those layers were of O, CO, Cl or F, and 75% on pure metals. A full layer can jam, since a step's products need their whole size in it, which can give a false lack of growth. Growth can be very sensitive to those sizes: making one residue 7% smaller cut one cycle's a hundredfold, and giving fragments that differ only in H their own sizes, in place of one, moved some onsets by over 200 K, in several functionals alike. The model also assumes that H crowds only H, that bare metal atoms crowd only each other, that a co-reactant's own O, N, halogen, Si, B, Al or Zn species crowd only each other (but for O beside a halide or oxide precursor), and that all the rest crowd each other. In DFT's layers those groups do crowd each other. The assumption stands in for a real layer's defects and for reactions on top of it, so the groups' amounts can add up to more than a real face holds. One further run has a single group."}, "checks_against_measurements": ["This model missed our pass mark against published processes (70% of each outcome right, and temperatures within 50 K, better than guessing their median and 75% in order). So did an earlier version, whose cases guided its changes. It ran at its own doses, on flat faces, and is fitted to no case, but wasn't built blind to any. Growth counted, self-limited or not, at any temperature that the paper tried, unless one foreign solid stayed favoured. The figures are rev-vdW-DF2's. Its new cases are too few for a pass. Of 6 processes that grew the metal, it grew it in 3, but all of those are just old cases with one more dose. In 6 that grew an oxide or a nitride, it grew no metal, but nothing else either. For 7 precursors, its temperatures of decomposition were a mean 219 K from the published ones (42% of the absolute temperature; +162 K with its sign), or 120 K (23%; +40 K) if their carbon can become graphite, against 85 K for guessing their median. Many of the published ones are only upper bounds, and one is disputed. On the old cases, which are no test of the changes, it grew the metal in 19 of the 24 that did (RPBE in 4, and rev-vdW-DF2 in 2 if every adsorbate crowds every other), and wrongly in 3 of the 11 that didn't. It was off by 78 K (16%; +58 K) in 18 lowest reported temperatures of growth, against 47 K for guessing, and by 267 K (50%; +255 K) in 8 of decomposition, or 126 K (24%; +37 K) with graphite, against 86 K. Temperatures outside 50 to 650 °C count as those ends, and without graphite 9 of the 15 precursors didn't decompose below 650 °C. Most of the processes that grew the metal burn the ligands of Ru, Rh or Ir, and none confirms the model's growth from a chloride, or of a silicide or an aluminide.", "The model also missed our pass mark on published processes for Co, Cu, Ni, Pt, W and four nitrides, with no silicide or aluminide among them. They were listed beforehand, but the model was then changed after runs on closely related cycles, and a few weren't calculated. In rev-vdW-DF2 it grew the metal in 13 of 15 that did (7 if every adsorbate crowds every other, and 4 in RPBE), though two of those were only a Cu precursor's own decomposition. The count stayed at 13 until more of nitrogen's steps were added, which made it 14, but that came after these results had been seen, so the gain is no test. It grew the metal in just 2 of 12 more that had been set aside as poorer tests. It grew a conducting nitride in 2 of 10 that did, and only from 450 °C. Of 28 that gave an oxide, another nitride or nothing, it wrongly grew the conductor in 11 (4 with that crowding), and nothing in 14. With O₂ or O₃ as the only co-reactant, all 12 processes of Co, Cu, Ni and W really gave oxides, but it gave the metal in 7. It was off by a mean 122 K (23% of the absolute temperature; +89 K with its sign) in 11 lowest reported temperatures of growth, most of all on the nitrides, against 79 K for guessing their median. In 11 temperatures of decomposition, many only bounds and none on Cu or Ni, it was off by 264 K (51%; +264 K), or 135 K (26%; +84 K) with graphite, against 66 K. Those figures count as 650 °C the 2 that didn't grow below that, and the 7 that didn't decompose (1 with graphite).", "Against the tabulated enthalpies of 26 whole reactions of 12 precursors (halides, carbonyls and RuO₄), for each molecule of precursor, the mean absolute error was 1.57 eV (47% of the mean size) in rev-vdW-DF2, 1.59 (47%) in r²SCAN+rVV10, 1.94 (57%) in optB88-vdW and 1.76 (52%) in RPBE. Every one was too far uphill in every method, so the methods' spread doesn't show this error. VASP repeated three of them in all but RPBE, and was a further 0.05 to 0.36 eV uphill (2% to 13% of the error). In rev-vdW-DF2, 93 differences between them of over 0.3 eV (5.1 on average) were 15% off, and 95% had the right sign. So rev-vdW-DF2 missed our pass mark (0.5 eV and 15%). For 3 that burn two precursors' ligands, the mean absolute error was 5.53 eV (8.9% of the mean size) in rev-vdW-DF2, 4.46 (7.1%) in r²SCAN+rVV10, 5.67 (9.1%) in optB88-vdW and 4.88 (7.8%) in RPBE. So rev-vdW-DF2 missed our pass mark (the same).", "Against 15 barriers of small molecules on Ru, Rh, Ir and NiAl, derived from measurements (three are those of functionals that match molecular beams, one of them RPBE), the mean absolute error was 0.41 eV (46% of the mean size) in rev-vdW-DF2, 0.50 (55%) in r²SCAN+rVV10, 0.35 (39%) in optB88-vdW and 0.16 (18%) in RPBE. On average rev-vdW-DF2 put the 7 from the gas 0.56 eV (77%) too low, the 5 splittings on the surface 0.29 eV (31%) too low and the 3 recombinations 0.28 eV (22%) too high. In rev-vdW-DF2, 29 differences between them of over 0.2 eV (0.87 on average) were 58% off, and 86% had the right sign. So rev-vdW-DF2 missed our pass mark (0.2 eV and 25%, with differences under 50% off and 85% right in sign). RPBE met it. Trends between faces are barely tested. No measured case had a halogen, a precursor or a large ligand, or was on Mo or a silicide.", "Against 9 binding energies of H, O and small molecules on Ru, Rh and Ir, derived from measurements, the mean absolute error was 0.33 eV (29% of the mean size) in rev-vdW-DF2, 0.49 (43%) in r²SCAN+rVV10, 0.33 (29%) in optB88-vdW and 0.29 (25%) in RPBE. In rev-vdW-DF2, all of them were too strong. RPBE's error is mostly that of NH₃ and two alkanes, which it binds too weakly or not at all. In rev-vdW-DF2, 7 differences between them of over 0.2 eV (0.61 on average) were 25% off, and 100% had the right sign. So rev-vdW-DF2 missed our pass mark (0.2 eV and 25%, with differences under 50% off and 85% right in sign). Trends between faces are barely tested. No measured case had a halogen, a precursor or a large ligand, or was on Mo or a compound."], "this_network": {"fragments": 39, "steps": {"with a saddle": 40, "with no saddle on their lowest proposed path": 2, "with an estimated top": 8, "dropped, since a fragment of theirs falls apart by itself": 10}, "layers": 9}, "how_steps_are_given": "Each functional's list is the reaction energy and the barrier (electronic, in eV), and log10 of the rate constant per second at 200, 300 and 400 °C. All are for the bare face, and count from reactants that lie apart, so crowding changes them. A rate is the constant times each reactant's coverage, and a landing's is for one site at its dose's pressure. The bonds and the prefactor are rev-vdW-DF2's, and the prefactor goes with the electronic barrier at 300 °C. The lists of fastest steps rank only scissions, chosen transfers and desorption, and not additions or most other reverse steps, which may be faster.", "cycle": {"simulation": "rev-vdW-DF2's at 400 °C", "outcome": "no growth of W, with solid C favoured", "route": "A closed route for one unit of film, which doesn't run at any useful rate. It's pieced together from the commonest steps in any of that simulation's cycles, with a preference for taking up a co-reactant and for ordinary by-products.", "net": {"reaction": "WBr5(g) + 5 Zn(C2H5)2(g) → W(s) + 5 Zn(C2H5)Br(g) + 5 C2H4(g) + 5/2 H2(g)", "electronic energy, and free energy at 200, 300 and 400 °C with each gas at 1 bar, in eV": {"rev-vdW-DF2": [-0.43, -5.38, -6.26, -7.13], "r²SCAN+rVV10": [-0.07, -5.03, -5.9, -6.78], "optB88-vdW": [-0.36, -5.32, -6.2, -7.07], "RPBE": [-0.96, -5.91, -6.79, -7.67]}, "agreement": "The functionals agree on the sign at 300 °C, where they differ by up to 0.89 eV, or 14% of its mean size.", "by_other_methods": {"about": "Enthalpy at 298 K, partly from measurement. The gases and the solid's free atoms are in each method, in Gaussians, with rev-vdW-DF2's vibrations. The atoms condense by their elements' measured enthalpies of sublimation (CRC Handbook, 2000), and a compound forms from its elements in rev-vdW-DF2. It has no spin–orbit coupling, whose lowering of a heavy atom would put deposition further downhill. No rate or simulation uses it. Against the tabulated enthalpies of 12 reductions of gaseous halides and oxides by H₂, the mean absolute error was 0.46 eV (20% of the mean size) in ωB97M-V, 0.55 (23%) in ωB97M(2) and 0.35 (15%) in CCSD(T). So ωB97M-V missed our pass mark (0.5 eV and 15%). On the 26 reactions by which the slabs' methods were checked, the mean absolute error was 0.72 eV (21% of the mean size) in ωB97M-V, 0.85 (25%) in ωB97M(2) and 0.32 (9.4%) in CCSD(T). On the 3 that burn ligands, the mean absolute error was 1.68 eV (2.7% of the mean size) in ωB97M-V, 1.68 (2.7%) in ωB97M(2) and 0.32 (2.1%) in CCSD(T) (on the 1 that gave a value). No scored case had Rh or Ir.", "enthalpy_at_25_°C_eV": {"CCSD(T)": -1.76, "ωB97M-V": -2.15, "ωB97M(2)": -1.32}}}, "doses": [{"dose": "WBr5", "sum": "WBr5(g) → W(s) + 5 Br*", "steps": [{"step": "WBr5(g) → WBr5*", "rev-vdW-DF2": [-6.15, 0.0, 3.5, 3.5, 3.4], "r²SCAN+rVV10": [-6.75, 0.0, 3.5, 3.5, 3.4], "optB88-vdW": [-5.93, 0.0, 3.5, 3.5, 3.4], "RPBE": [-3.9, 0.0, 3.5, 3.5, 3.4]}, {"step": "WBr5* → WBr2* + 3 Br*, with no saddle by assumption", "note": "Many starts of WBr5* fell apart as they relaxed on the learned potential PET-MAD, so the simulation lets it split and rejoin with no saddle, beside any path that has one. DFT didn't test that.", "reaction_energy_eV": {"rev-vdW-DF2": -2.55, "r²SCAN+rVV10": -2.72, "optB88-vdW": -2.51, "RPBE": -2.64}}, {"step": "WBr2* → WBr* + Br*", "rev-vdW-DF2": [0.02, 0.46, 7.9, 8.7, 9.3], "r²SCAN+rVV10": [-0.11, 0.44, 8.1, 8.9, 9.5], "optB88-vdW": [0.03, 0.49, 7.5, 8.4, 9.1], "RPBE": [-0.17, 0.55, 7.0, 8.0, 8.7], "bonds_at_the_saddle": "W–Br 2.93 Å", "log10_prefactor": 12.8}, {"step": "WBr* → W* + Br*", "rev-vdW-DF2": [-0.19, 0.23, 10.0, 10.4, 10.7], "r²SCAN+rVV10": [-0.2, 0.29, 9.4, 9.9, 10.3], "optB88-vdW": [-0.12, 0.26, 9.7, 10.2, 10.5], "RPBE": [0.14, 0.54, 6.8, 7.7, 8.4], "bonds_at_the_saddle": "W–Br 2.94 Å", "log10_prefactor": 12.5}, {"step": "W* → W(s)", "reaction_energy_eV": {"rev-vdW-DF2": -1.3, "r²SCAN+rVV10": -1.36, "optB88-vdW": -1.22, "RPBE": -1.2}}]}, {"dose": "Zn(C2H5)2", "sum": "5 Zn(C2H5)2(g) + 5 Br* → 5 Zn(C2H5)Br(g) + 5 C2H4(g) + 5/2 H2(g)", "steps": [{"step": "Zn(C2H5)2(g) → Zn(C2H5)2*", "times": "5", "rev-vdW-DF2": [-1.81, 0.0, 4.9, 4.8, 4.8], "r²SCAN+rVV10": [-2.24, 0.0, 4.9, 4.8, 4.8], "optB88-vdW": [-1.8, 0.0, 4.9, 4.8, 4.8], "RPBE": [-0.56, 0.0, 4.9, 4.8, 4.8]}, {"step": "Zn(C2H5)2* → Zn(C2H5)* + C2H5*, with no saddle by assumption", "times": "5", "note": "Many starts of Zn(C2H5)2* fell apart as they relaxed on the learned potential PET-MAD, so the simulation lets it split and rejoin with no saddle, beside any path that has one. DFT didn't test that.", "reaction_energy_eV": {"rev-vdW-DF2": -0.83, "r²SCAN+rVV10": -0.89, "optB88-vdW": -0.72, "RPBE": -0.86}}, {"step": "Zn(C2H5)* + Br* → Zn(C2H5)Br(g)", "times": "5", "note": "No minimum was found for Zn(C2H5)Br*, whose pieces stand for it.", "rev-vdW-DF2": [2.63, 2.63, -11.0, -6.3, -3.0], "r²SCAN+rVV10": [3.01, 3.01, -15.0, -9.6, -5.8], "optB88-vdW": [2.6, 2.6, -10.7, -6.0, -2.8], "RPBE": [1.66, 1.66, -0.7, 2.2, 4.2], "log10_prefactor": 16.8}, {"step": "C2H5* → C2H4* + H*", "times": "5", "rev-vdW-DF2": [-0.65, 0.26, 11.2, 11.5, 11.7], "r²SCAN+rVV10": [-0.79, 0.26, 11.2, 11.5, 11.7], "optB88-vdW": [-0.59, 0.31, 10.7, 11.1, 11.4], "RPBE": [-0.55, 0.31, 10.7, 11.1, 11.4], "bonds_at_the_saddle": "C–H 1.52 Å", "log10_prefactor": 13.8}, {"step": "C2H4* → C2H4(g)", "times": "5", "rev-vdW-DF2": [1.88, 1.88, -3.1, 0.4, 2.8], "r²SCAN+rVV10": [2.23, 2.23, -6.9, -2.7, 0.2], "optB88-vdW": [1.7, 1.7, -1.3, 1.9, 4.1], "RPBE": [1.05, 1.05, 5.6, 7.6, 9.0], "log10_prefactor": 16.9}, {"step": "2 H* → H2*", "times": "5/2", "rev-vdW-DF2": [1.03, 1.07, 2.5, 4.6, 6.0], "r²SCAN+rVV10": [1.21, 1.23, 0.6, 3.0, 4.8], "optB88-vdW": [1.0, 1.05, 2.8, 4.7, 6.1], "RPBE": [1.01, 1.06, 2.7, 4.7, 6.1], "bonds_at_the_saddle": "H–H 1.05 Å", "log10_prefactor": 14.0}, {"step": "H2* → H2(g)", "times": "5/2", "rev-vdW-DF2": [0.43, 0.43, 10.3, 11.0, 11.5], "r²SCAN+rVV10": [0.58, 0.58, 8.8, 9.7, 10.4], "optB88-vdW": [0.37, 0.37, 11.0, 11.5, 11.9], "RPBE": [0.25, 0.25, 12.2, 12.6, 12.8], "log10_prefactor": 14.8}]}]}, "competing_reactions": {"fastest_steps_of_each_reactant_and_ligand": {"WBr5*": [{"step": "WBr5* → WBr2* + 3 Br*, with no saddle by assumption", "values": "as above"}, {"step": "WBr5* → WBr4* + Br*", "note": "In DFT further bonds parted beyond its top.", "rev-vdW-DF2": [-1.13, 0.02, 12.1, 12.1, 12.1], "r²SCAN+rVV10": [-1.24, 0.02, 12.1, 12.1, 12.1], "optB88-vdW": [-1.11, 0.03, 12.0, 12.0, 12.1], "RPBE": [-1.01, 0.05, 11.8, 11.9, 12.0], "bonds_at_the_saddle": "W–Br 2.79 Å", "log10_prefactor": 12.3}, {"step": "WBr5* + Zn* → WBr4* + ZnBr*", "note": "Its top isn't a converged saddle, but is held where a learned potential's was.", "rev-vdW-DF2": [-0.6, 0.28, 9.5, 10.1, 10.4], "r²SCAN+rVV10": [-0.65, 0.33, 9.1, 9.7, 10.1], "optB88-vdW": [-0.64, 0.2, 10.4, 10.8, 11.0], "RPBE": [-0.57, 0.27, 9.6, 10.2, 10.5], "log10_prefactor": 12.6}, {"step": "WBr5* → WBr5(g)", "rev-vdW-DF2": [6.15, 6.15, -46.5, -35.2, -27.4], "r²SCAN+rVV10": [6.75, 6.75, -52.9, -40.5, -31.9], "optB88-vdW": [5.93, 5.93, -44.2, -33.3, -25.8], "RPBE": [3.9, 3.9, -22.5, -15.5, -10.6], "log10_prefactor": 18.8}], "Zn(C2H5)2*": [{"step": "Zn(C2H5)2* → Zn(C2H5)* + C2H5*", "rev-vdW-DF2": [-0.83, 0.02, 12.4, 12.4, 12.5], "r²SCAN+rVV10": [-0.89, 0.07, 11.8, 11.9, 12.0], "optB88-vdW": [-0.72, 0.0, 12.6, 12.6, 12.6], "RPBE": [-0.86, 0.0, 12.8, 12.7, 12.7], "bonds_at_the_saddle": "Zn–C 2.71 Å", "log10_prefactor": 12.6}, {"step": "Zn(C2H5)2* → Zn(C2H5)2(g)", "rev-vdW-DF2": [1.81, 1.81, -1.8, 1.5, 3.7], "r²SCAN+rVV10": [2.24, 2.24, -6.3, -2.3, 0.6], "optB88-vdW": [1.8, 1.8, -1.7, 1.5, 3.8], "RPBE": [0.56, 0.56, 11.5, 12.4, 13.1], "log10_prefactor": 17.4}], "C2H5*": [{"step": "C2H5* → C2H4* + H*", "values": "as above"}, {"step": "C2H5* → CH3CH* + H*", "rev-vdW-DF2": [-0.49, 0.44, 9.7, 10.3, 10.7], "r²SCAN+rVV10": [-0.58, 0.46, 9.5, 10.2, 10.6], "optB88-vdW": [-0.45, 0.48, 9.2, 9.9, 10.4], "RPBE": [-0.44, 0.5, 9.1, 9.8, 10.3], "bonds_at_the_saddle": "C–H 1.64 Å", "log10_prefactor": 14.2}, {"step": "C2H5* → CH2* + CH3*", "rev-vdW-DF2": [-0.6, 1.15, 2.4, 4.4, 5.9], "r²SCAN+rVV10": [-0.73, 1.25, 1.3, 3.5, 5.1], "optB88-vdW": [-0.55, 1.13, 2.6, 4.6, 6.1], "RPBE": [-0.5, 1.17, 2.2, 4.3, 5.8], "bonds_at_the_saddle": "C–C 2.11 Å", "log10_prefactor": 14.6}]}, "the_precursor_alone": {"about": "One dose and purge of the precursor on the clean face at 400 °C, in rev-vdW-DF2's simulation.", "gases_given_off_less_taken_up_per_nm2": {"WBr5(g)": -1800, "WBr4(g)": 1800, "Br2(g)": 890, "Br(g)": 0.23}, "left_on_each_nm2": {"Br*": 8.7}, "doubt": "For its gases to leave at 400 °C, the model's crowding has to weaken their binding: WBr4's by at least 3.2 eV, Br2's by at least 3.0 eV and Br's by at least 1.8 eV. On a real face they may stay, or react in another way.", "one_of_its_routes": "WBr5(g) → WBr4(g) + 1/2 Br2(g)", "steps": [{"step": "WBr5(g) → WBr5*", "values": "as above"}, {"step": "WBr5* → WBr4* + Br*", "values": "as above"}, {"step": "WBr4* → WBr4(g)", "rev-vdW-DF2": [5.88, 5.88, -43.3, -32.6, -25.1], "r²SCAN+rVV10": [6.17, 6.17, -46.4, -35.1, -27.2], "optB88-vdW": [5.68, 5.68, -41.2, -30.8, -23.6], "RPBE": [3.65, 3.65, -19.6, -13.0, -8.4], "log10_prefactor": 19.1}, {"step": "2 Br* → Br2(g)", "times": "1/2", "note": "No minimum was found for Br2*, whose pieces stand for it.", "rev-vdW-DF2": [5.32, 5.32, -40.1, -30.3, -23.5], "r²SCAN+rVV10": [5.9, 5.9, -46.3, -35.5, -27.9], "optB88-vdW": [5.25, 5.25, -39.3, -29.7, -23.0], "RPBE": [4.37, 4.37, -29.9, -22.0, -16.4], "log10_prefactor": 16.4}]}, "by_thermodynamics": {"about": "Each reactant's most favourable overall reaction by itself or with the film, whatever its rate, among the calculated solids and this network's gases, by rev-vdW-DF2's free energy at 300 °C.", "WBr5": "none", "Zn(C2H5)2": {"reaction": "4 W(s) + Zn(C2H5)2(g) → 4 WC(s) + Zn(s) + 5 H2(g)", "electronic energy, and free energy at 200, 300 and 400 °C with each gas at 1 bar, in eV": {"rev-vdW-DF2": [-1.54, -4.38, -4.76, -5.14], "r²SCAN+rVV10": [-1.21, -4.05, -4.43, -4.82], "optB88-vdW": [-1.36, -4.2, -4.58, -4.96], "RPBE": [0.39, -2.46, -2.83, -3.22]}, "agreement": "The functionals agree on the sign at 300 °C, where they differ by up to 1.93 eV, or 47% of its mean size."}}, "decomposition_in_the_gas": {"method": "Single points in Gaussian bases in our DFT code, on PBE0-D3(BJ) structures, for the single steps that a search with the learned potential OrbMol-v2 found likeliest. Saddles have transition-state theory's rates, and bonds that break without one a ceiling, from rejoining at every collision. The rates are for 10 Pa of the vapour in 100 Pa of N2, and are forward ones alone, so less is lost where the products rejoin. Surfaces, chains and routes of several steps aren't counted, and can be far faster. Against 5 measured rates of silanes' and aluminium alkyls' eliminations at high pressure, the rates were off by a mean factor of 18.1 in ωB97M-V, 19.8 in PBE0-D3(BJ) and 86.0 in r²SCAN-D4. As free-energy barriers, in ωB97M-V, 8 differences between them of over 0.2 eV (0.68 on average) were 29% off, and 100% had the right sign. So ωB97M-V missed our pass mark (tenfold, with differences under 50% off and 85% right in sign). No transition metal's rate was checked, nor the slowing at low pressure. These rates aren't in the simulation.", "WBr5": {"fastest_at_400_°C": "WBr5 → WBr4 + Br", "log10 of a ceiling on the calculated channels' forward rate per second at 200, 300 and 400 °C": {"ωB97M-V": [-2.6, 0.2, 1.9], "PBE0-D3(BJ)": [-5.3, -1.8, 0.4], "r²SCAN-D4": [-6.3, -2.6, -0.2], "ωB97M(2)": [-5.9, -2.2, 0.1], "CCSD(T)": [-4.8, -1.4, 0.7]}}, "Zn(C2H5)2": {"fastest_at_400_°C": "Zn(C2H5)2 → Zn(C2H5) + C2H5", "doubts": ["The total lacks Zn(C2H5)2 → Zn(CH3CH) + C2H6, which has no rate but may be faster."], "log10 of a ceiling on the calculated channels' forward rate per second at 200, 300 and 400 °C": {"ωB97M-V": [-8.5, -4.7, -1.7], "PBE0-D3(BJ)": [-8.0, -4.0, -0.7], "r²SCAN-D4": [-6.4, -2.9, 0.0], "ωB97M(2)": [-8.7, -5.0, -2.1], "CCSD(T)": [-8.4, -4.7, -2.1]}}}}, "simulated_growth": {"about": "Simulated every 25 °C. Growth is the metal's atoms a nm² in the last cycle, and counts from 0.15. It's unlimited, as in chemical vapour deposition, if it's over 30 or if a dose of the precursor by itself still deposits over a quarter as much after 200 to 1,900 s of it, on the shared steps, which lack any traps or routes that this cycle's add. That deposit may then still be changing, by tenfold or more. What one reactant deposits otherwise is named at about that share, and etching is a net loss of the metal. Such rates assume an endless supply of gas. Self-limited growth needn't be saturated, since the cycle may clear the residues that stop a reactant by itself. A window is where growth is self-limited, the metal's share of the deposit is within 9 at.% of the film's, the precursor doesn't go on depositing with its residues, and no foreign solid is named. One is named only if it's favoured at the end of every dose (in unlimited growth, of the precursor's), among the elements and the incomplete set of compounds, nearly all binary, that were calculated. The face also has to hold over one atom a nm² of each of its foreign elements, even if only in whole ligands, so a solid may be favoured within a window too. Of several, the one that gains most for each of its atoms is named, though another may be more stable. All four functionals put every checked deposition from a halide, a carbonyl or RuO4 too far uphill, by about half of its enthalpy's mean size, so a lack of growth, or etching, may be false even where they agree.", "doubt": "WBr4 (which is assumed to be as volatile as WCl4) or Zn leaves as fast as its vapour pressure in the model allows at 150 °C in rev-vdW-DF2; 75 and 200 °C in r²SCAN+rVV10; 200 °C in optB88-vdW. That rate is an upper bound, and the pressure can be several powers of ten off, so any etching, onset or end of growth there is unsure.", "rev-vdW-DF2": {"outcomes": {"50 to 650 °C": "no growth of W, with solid C favoured"}, "°C": [100, 150, 200, 250, 300, 350, 400], "W in a cycle": [0, 0, 0, 0, 0, 0, 0], "W from the precursor alone": [0, 0, 0, 0, 0, 0, 0], "still_changing_in_the_last_cycle": "50 °C", "earlier_cycles_that_did_grow_where_the_last_doesn't,_if_ten_or_more": {"50 °C": 33}, "at_400_°C_where_the_cycles_give_no_growth": {"left_on_each_nm2": {"C2*": 7.0, "Zn(C2H5)*": 1.8}}}, "r²SCAN+rVV10": {"outcomes": {"50 to 100 °C": "no growth of W, with solid C favoured", "125 to 150 °C": "no growth of W, with solid WC favoured", "175 to 650 °C": "no growth of W, with solid C favoured"}, "°C": [100, 150, 200, 250, 300, 350, 400], "W in a cycle": [0, 0, 0, 0, 0, 0, 0], "Zn in a cycle": [0, 0, -0.043, 0, 0, 0, 0], "W from the precursor alone": [0, 0, 0, 0, 0, 0, 0], "still_changing_in_the_last_cycle": "75 °C", "earlier_cycles_that_did_grow_where_the_last_doesn't,_if_ten_or_more": {"50 °C": 11}, "at_400_°C_where_the_cycles_give_no_growth": {"left_on_each_nm2": {"Zn*": 14, "C2*": 7.0, "Zn(C2H5)*": 0.27}}}, "optB88-vdW": {"outcomes": {"50 to 650 °C": "no growth of W, with solid C favoured"}, "°C": [100, 150, 200, 250, 300, 350, 400], "W in a cycle": [0, 0, 0, 0, 0, 0, 0], "W from the precursor alone": [0, 0, 0, 0, 0, 0, -0.069], "still_changing_in_the_last_cycle": "50 °C", "at_400_°C_where_the_cycles_give_no_growth": {"left_on_each_nm2": {"C2*": 7.0, "Zn(C2H5)*": 3.8}}}, "RPBE": {"outcomes": {"50 °C": "no growth of W", "75 to 125 °C": "self-limited growth, with solid WC favoured", "150 °C": "self-limited growth, with solid C favoured", "175 to 650 °C": "no growth of W, with solid C favoured"}, "°C": [100, 150, 200, 250, 300, 350, 400], "W in a cycle": [1.6, 0.19, 0, 0, 0, 0, 0], "W from the precursor alone": [0, 0, 0, 0, -0.015, -0.1, -1.5], "still_changing_in_the_last_cycle": "125 to 150 °C", "earlier_cycles_that_did_grow_where_the_last_doesn't,_if_ten_or_more": {"175 °C": 34, "200 °C": 11}, "at_50_°C_where_the_cycles_give_no_growth": {"left_on_each_nm2": {"Br*": 7.1}}}, "rev-vdW-DF2, if every adsorbate crowds every other": {"50 to 425 °C": "no growth of W", "450 to 650 °C": "no growth of W, with solid WC favoured"}, "rev-vdW-DF2, if a metal atom can join or leave the film with one halogen, as at a kink": {"50 to 650 °C": "no growth of W, with solid C favoured"}}, "one_simulated_cycle": {"about": "Cycle 100 of rev-vdW-DF2's simulation at 400 °C, on each nm². Only the largest amounts are given.", "doses": [{"dose": "WBr5", "gases_given_off_less_taken_up": {}, "left_after_its_purge": {"C2*": 7.0, "Zn(C2H5)*": 1.8}}, {"dose": "Zn(C2H5)2", "gases_given_off_less_taken_up": {}, "left_after_its_purge": {"C2*": 7.0, "Zn(C2H5)*": 1.8}}]}, "simulated_window_up_to_400_°C": {"rev-vdW-DF2": "none", "r²SCAN+rVV10": "none", "optB88-vdW": "none", "RPBE": "none", "agreement": "No functional has one.", "rev-vdW-DF2, if every adsorbate crowds every other": "none", "rev-vdW-DF2, if a metal atom can join or leave the film with one halogen, as at a kink": "none", "self-limited growth, without the window's other conditions": {"rev-vdW-DF2": "none", "r²SCAN+rVV10": "none", "optB88-vdW": "none", "RPBE": "75 to 150 °C"}}}